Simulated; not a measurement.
{"material": "amorphous Nb₂Sr₂O₇ on Si", "family": "amorphous insulators on silicon, germanium and other cubic channels", "design": {"channel": "Si", "host": "Sr", "guest": "Nb", "share": 0.5, "nitrogen": 0}, "what": "band alignment of amorphous Nb₂Sr₂O₇ and Si(001), as the mean of 10 stacks", "method": "A stack is periodic, with two abrupt interfaces on Si(001), and has no native oxide, interlayer or hydrogen. No fixed charge is added. The insulator has just enough extra anions to take the electrons of the faces' cut bonds. The insulator was melted and quenched between the faces by the learned potential PET-MAD, with every mass set to 25 u, under restraints that keep the channel whole, its back bonds free of anions, the anions apart and the film unpolarised. Then r²SCAN relaxed it for up to about eight steps at one k-point, with the channel's inner planes held, and lined up the two sides by the potentials at their atoms. The insulator's edges are medians over 6 cells of the glass alone, which PET-MAD quenched and r²SCAN relaxed. They are from PBE0 with 1/ε∞ of exact exchange, in one snapshot of PET-MAD's zero-point and 300 K vibrations. The channel's edges are HSE06's at r²SCAN's lattice, with the valence edge raised as spin–orbit coupling raises r²SCAN's. The code is our DFT code, but for the channel's lattice and spin–orbit shift and the glass's ε∞, which are VASP's. VASP is version 6.6.1, in our patched build r9 for the channel, and our patched build r10 for the permittivity. Stacks and cells of the glass are tested by their structures, with limits of our own, and those that fail are left out of the means. A stack fails if no chain of bonds leads through its insulator, if it holds a molecule of N₂, or if it partly crystallised. A cell of the glass fails for either of the last two reasons, and also counts as partly crystallised if neighbouring cations' bond-order vectors q₆ overlap by over 0.5 on average. One with a bond between two anions is also run in r²SCAN on 2×2×2 k-points, and fails unless it has a gap of at least 0.5 eV there. Any that fail several tests are counted under only one. The method's own check against measurements was made without these tests. In 2 of the 6 cells of the glass that count, the conduction edge passes over a different number of empty levels in the snapshot than at rest, so its shift with the vibrations is partly a change of level. PET-MAD gives forces in two ways, as the gradient of its energy and by a quicker direct prediction, which needn't agree with it. The glass alone was quenched with the gradient. The stacks, and the glasses in the method's own check against measurements, were quenched with the direct forces. On average, the middles of the stacks' films are 86% as dense as the glass. In 1 of the 10 stacks that count, the potential bends inside the channel as if that had lost electrons to the film. The optical permittivity is from r²SCAN in VASP.", "check_against_measurements": {"summary": "This method failed its check, against internal photoemission from one group on 12 channels and photoemission from seven groups on silicon. Between channels, a change in the insulator's conduction edge over the channel's valence edge was 0.68 eV off (root mean square), where 0.5 was allowed and predicting no change gives 0.70. A change of insulator was 0.69 eV off for electrons, against 0.64, and 0.87 for holes, against 0.92. Without silica, both were about twice as far off as predicting no change. Against internal photoemission, the conduction edges of insulators other than silica lay 0.5 eV too low on silicon, on average, and 0.5 eV too high on germanium. Barriers for holes were 0.7 eV too high on average, and Al₂O₃'s and HfO₂'s on silicon 0.9 to 2.3 eV too high. Nine of the alloy channels weren't compared, SiGe among them. The channel's gap, which the barrier for electrons subtracts, is unchecked, as are the density, the permittivity and the bonds.", "properties": {}}, "caveats": ["The potential feels no long-range field, and it sets where the ions near the interface end up, and so the interface's dipole. Melting eight pairs again in r²SCAN moved their mean barriers by up to 0.7 eV, and the standard errors leave that out.", "A stack has a gap if r²SCAN gives it over 0.3 eV at its one k-point. The others are averaged in, and the mean is unsound if they are the majority.", "By our own rule, a cell is partly crystallised if its cations' strongest Bragg peak is over half a perfect crystal's. Glassy ones have 0.15 to 0.4 of it, and some lie between.", "The hybrid's gaps of these glasses can miss those of real films by about 2 eV either way. Silica's is 9.9 eV against a measured 8.9 (Afanas'ev and Stesmans, 2000)."], "percent_of_stacks_with_a_gap": 90.0, "channel_gap_ev": 1.117, "values": {"electron_barrier_ev": 1.135, "hole_barrier_ev": 3.885, "insulator_gap_ev": 6.137, "density_g_cm3": 4.183, "optical_permittivity": 3.302}, "standard_errors_of_sampling": {"electron_barrier_ev": 0.139, "hole_barrier_ev": 0.175, "insulator_gap_ev": 0.238, "density_g_cm3": 0.055, "optical_permittivity": 0.047}, "standard_deviation_between_stacks_ev": 0.314, "with_the_glass_edges_from": {"r2scan": {"electron_barrier_ev": 0.443, "hole_barrier_ev": 2.716}, "hse06": {"electron_barrier_ev": 0.801, "hole_barrier_ev": 3.431}, "dielectric_dependent_pbe0_at_rest": {"electron_barrier_ev": 1.321, "hole_barrier_ev": 4.165}}, "tests_of_the_structures": {"stacks": {"calculated": 10, "passed": 10}, "cells_of_the_glass": {"calculated": 6, "passed": 6}}, "definitions": "The barrier for holes is the channel's valence edge less the insulator's, and that for electrons is the insulator's conduction edge less the channel's. By our own rule, the glass's valence edge passes over one filled level for every 20 anions, which in oxides usually puts it 0.2 to 0.7 eV under the highest, and with nitrogen can put it further. Its conduction edge passes over up to as many empty levels that are spread over fewer than ten atoms.", "run_times": ["r²SCAN and HSE06 on the channel's crystal in our DFT code (8 atoms): 26 s on 16 vCPUs (Intel Xeon).", "melt and quench of the insulator on the channel with PET-MAD, 10 runs (214 atoms): 796 to 1,332 s each on 16 vCPUs (AMD EPYC, Intel Xeon).", "r²SCAN relaxation of the stack in our DFT code, 10 runs (214 atoms): 146 to 898 s each on 16 vCPUs (AMD EPYC, Intel Xeon).", "melt, quench and vibrations of the glass with PET-MAD, on its energy's gradient, 6 runs (99 atoms): 1,878 to 2,005 s each on 4 vCPUs (Intel Xeon).", "r²SCAN relaxation of the glass in our DFT code, 6 runs (99 atoms): 214 to 676 s each on 16 vCPUs (AMD EPYC).", "levels of the glass in our DFT code, once with HSE06 and twice with dielectric-dependent PBE0, 6 runs (99 atoms): 211 to 441 s each on 16 vCPUs (AMD EPYC, Intel Xeon)."]}